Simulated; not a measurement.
{"formula": "Y4AgSe2S", "space_group": "P2/m", "property": "electric field gradients and quadrupole couplings", "method": {"name": "r²SCAN", "program": "dft", "known_error": "In our tests on 74 crystals, 83 quadrupole couplings of various elements lay typically 10% from the measured ones, and within 25% four times in five, though small ones can be far off."}, "notes": ["The gradients are for atoms at rest. Vzz is the tensor's principal value of largest size. A coupling is the size of eQVzz/h, for the isotope's tabulated quadrupole moment Q (Stone, IAEA, INDC(NDS)-0833, 2021). A site's number counts its element's sites in the structure's order."], "caution": "Some of these results are doubtful; see the notes after them.", "structure": {"cell": {"a": 7.084, "b": 4.001, "c": 7.124, "beta": 108.86}, "sites": [["Ag", "1a", 0, 0, 0], ["Y", "2m", 0.2399, 0, 0.74], ["Y", "2n", 0.2454, 0.5, 0.2539], ["Se", "1e", 0.5, 0.5, 0], ["Se", "1g", 0.5, 0, 0.5], ["S", "1f", 0, 0.5, 0.5]], "relaxed_in": "r²SCAN", "starting_structure": "a calculated one from the Alexandria database"}, "values": {"sites": {"Ag": {"Vzz_1e21_V_per_m2": -7.52, "asymmetry": 0.75}, "Y1": {"Vzz_1e21_V_per_m2": -3.8, "asymmetry": 0.26}, "Y2": {"Vzz_1e21_V_per_m2": 2.51, "asymmetry": 0.37}, "Se1": {"Vzz_1e21_V_per_m2": 3.06, "asymmetry": 0.41}, "Se2": {"Vzz_1e21_V_per_m2": -2.66, "asymmetry": 0.9}, "S": {"Vzz_1e21_V_per_m2": -1.34, "asymmetry": 0.86, "Vzz_axis": "at 68° to its shortest bond (to Y)", "isotope": "33S", "quadrupole_coupling_size_MHz": 2.25, "highest_NQR_line_MHz": 1.26}}}, "ground_state": {"method": "r²SCAN", "program": "dft", "energy_above_hull_meV_per_atom": 52, "magnetic_order": "none"}, "notes_on_the_results": {"notes": ["By Löwdin's projections, S's p orbital along the axis of Vzz holds 1.59 electrons, and the two across it 1.58 each on average. These counts move charge from anions to cations, so they compare only between sites with like neighbours, and to about 0.03 electron. In our tests an imbalance of under 0.2 electron followed the gradient poorly.", "At Ag, Y1, Y2, Se1 and Se2, a coarser mesh of k-points may change the gradient by up to a quarter, or by 0.04 × 10²¹ V/m² where it is small.", "Where the asymmetry is near 1, Vzz's sign and axis say little."]}, "run_times": {"this_property": ["r²SCAN single point with electric field gradients, 2 runs (8 atoms): 19 s (960 k-points) and 28 s (1,920 k-points) on 16 vCPUs (AMD EPYC).", "r²SCAN single point (8 atoms, 432 k-points): 14 s on 16 vCPUs (AMD EPYC).", "Together these used 16 vCPU-minutes."]}}